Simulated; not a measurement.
{"formula": "Sr3LaIr8", "space_group": "R3m", "property": "plasma frequency and Fermi velocity", "method": {"name": "r²SCAN", "program": "The DFT code and BoltzTraP2 26.3.1", "known_error": "In our tests on 28 metals, its plasma frequencies missed the measured ones by 13% in the median and were mostly too high, most of all in the magnets Fe and FeSn, at 1.7 and 2.6 times the measured."}, "notes": ["BoltzTraP2 interpolated the bands from 1794 irreducible k-points. The sums over the Fermi surface are at 300 K, without spin–orbit coupling. The plasma frequency is Drude's, unscreened. All electrons are taken to have one mean free path λ, which isn't calculated. Correlations that make electrons heavier are left out.", "These are the figures of the magnetic order that is given, and can change much with that order."], "caution": "The crystal's structure or ground state is in some doubt; see the notes after the results.", "values": {"plasma_frequency_eV": 3.22, "rms_fermi_velocity_1e5_m_per_s": 3.31, "resistivity_times_mean_free_path_1e-16_ohm_m2": 18.3, "lowest_plasma_frequency_eV": 3.02, "highest_plasma_frequency_eV": 3.31, "resistivity_times_mean_free_path_along_best_axis_1e-16_ohm_m2": 17.7, "resistivity_times_mean_free_path_along_worst_axis_1e-16_ohm_m2": 19.8, "spin_polarisation_of_current_percent": 23}, "structure": {"cell": {"a": 5.447, "c": 26.67}, "sites": [["Sr", "3a", 0, 0, 0], ["Sr", "3a", 0, 0, 0.1238], ["Sr", "3a", 0, 0, 0.4972], ["La", "3a", 0, 0, 0.6234], ["Ir", "3a", 0, 0, 0.3113], ["Ir", "3a", 0, 0, 0.8112], ["Ir", "9b", 0.1663, 0.8337, 0.895], ["Ir", "9b", 0.1673, 0.8327, 0.3939]], "relaxed_in": "r²SCAN", "starting_structure": "a calculated one from the Alexandria database"}, "ground_state": {"method": "r²SCAN", "program": "dft", "energy_above_hull_meV_per_atom": 31, "magnetic_order": "ferromagnetic"}, "notes_on_the_results": {"notes": ["The plasma frequency is 3.31 eV in the ab plane and 3.02 along c, with a root mean square of 3.22.", "The resistivity times λ is 17.7 × 10⁻¹⁶ Ω m² in the ab plane and 19.8 along c, with a harmonic mean of 18.3.", "The mean plasma frequency is 2.52 eV for the majority spin and 2.00 eV for the minority spin, which add in squares. In these sums the two spins have 0.25 and 0.44 states per eV and atom, with root-mean-square velocities of 4.32 and 2.57 × 10⁵ m/s. With one relaxation time, the current's spin polarisation is 23%, in favour of the majority spin.", "The remaining notes are on the crystal's structure and ground state.", "DFT often gives a metal weak moments that the real one lacks, so this one's may not be real.", "Spin–orbit coupling takes the ground state's density of states at the Fermi level from 0.72 to 0.97 per eV per atom. So large a change may come from a sharp peak, and is then unreliable.", "Spin–orbit coupling takes the ground state's largest spin moment from 0.21 to 0.07 μB."]}, "run_times": {"this_property": ["r²SCAN single point with band energies, 13 runs (12 atoms, 500 k-points, spin-polarised): from 38 s (bands at 48 k-points) to 1.9 min (bands at 320 k-points) on 16 vCPUs (AMD EPYC), summing to 17 min.", "BoltzTraP2, band interpolation and Boltzmann transport, 5 runs (12 atoms): from 5 s (18 bands, 48 irreducible k-points) to 28 s (19 bands, 1,794 irreducible k-points) on 4 vCPUs, summing to 63 s.", "Together these used 4.6 vCPU-hours."]}}